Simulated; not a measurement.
{"formula": "MgPtBi", "space_group": "F-43m", "property": "Bader charges", "method": {"name": "r²SCAN, with Bader's analysis of the density", "program": "our DFT code", "known_error": "In our tests on over 100 crystals, our DFT code's and VASP's mean charges of an element differed by 0.01 e in the median, and by about 0.3 e at most, in perchlorates, where our DFT code's match a calculation with all the electrons."}, "notes": ["A Bader charge is not an oxidation state: in a salt it's usually smaller, and in an alloy it also counts how the atoms share the space.", "Our own script averages the atoms' charges, and gives any maximum of the density on a bond between two like atoms of a non-metal or metalloid to those atoms.", "Electrons between the atoms, as in an electride, count as an atom's unless the density has a maximum there.", "The values leave out spin–orbit coupling."], "values": {"mean_charges_e": {"Mg": 1.61, "Pt": -1.75, "Bi": 0.14}, "mean_basin_volumes_Å3": {"Mg": 6.6, "Pt": 31.8, "Bi": 29.2}}, "structure": {"cell": {"a": 6.465}, "sites": [["Mg", "4a", 0, 0, 0], ["Pt", "4c", 0.25, 0.25, 0.25], ["Bi", "4b", 0.5, 0.5, 0.5]], "relaxed_in": "r²SCAN", "starting_structure": "a calculated one, made by putting other elements into a structure from the Materials Project or the Crystallography Open Database and relaxing it with the learned potential PET-OMat"}, "ground_state": {"method": "r²SCAN", "program": "our DFT code", "energy_above_hull_meV_per_atom": 7, "magnetic_order": "none"}, "run_times": {"this_property": ["Our DFT code, r²SCAN single point with Bader charges (3 atoms, 15×15×15 k-mesh): 7 s on 4 vCPUs (AMD EPYC)."]}}